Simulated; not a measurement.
{"formula": "FeGe2", "space_group": "P4_2/mnm", "property": "magnetic moments under pressure", "method": {"name": "r²SCAN, from cells of slightly less and more volume with the shape and atoms relaxed, at 0 K", "program": "dft", "known_error": "In our tests of r²SCAN on three strongly magnetic metals, the net moment's fall with pressure was within 12% of the measured one in two of them, but three times too small in YFe₂, and in 29 crystals whose d ln m/d ln V was 1 or more, another meta-GGA found no magnetic order in half, and typically differed by a factor of two in the rest."}, "notes": ["The remaining notes are on the crystal's structure and ground state.", "r²SCAN puts the magnetic metals Cr, Fe and Co too low in energy beside many of their compounds, so one that has been made can seem unstable, most of all where that element is among its competing phases.", "r²SCAN can give a metal moments that are too large, or that the real one lacks, and can choose the wrong order."], "caution": "The crystal's structure or ground state is in some doubt; see the notes after the results.", "structure": {"cell": {"a": 5.808, "c": 2.951}, "sites": [["Fe", "2a", 0, 0, 0], ["Ge", "4f", 0.2805, 0.2805, 0]], "relaxed_in": "r²SCAN", "starting_structure": "a calculated one from the Alexandria database"}, "values": {"log_moment_slope_with_log_volume": 9.15, "hydrostatic_bulk_modulus_GPa": 98.7}, "ground_state": {"method": "r²SCAN", "program": "dft", "energy_above_hull_meV_per_atom": 202, "magnetic_order": "antiferromagnetic"}, "notes_on_the_results": {"notes": ["With 2% less and more volume (steps of 0.02 in ln V), and the shape and atoms relaxed, in the same magnetic order, the pressure changes by +2.07 and −1.88 GPa, which is a bulk modulus of 98.7 GPa. Each 1% of volume changes a by 0.29% and c by 0.42%.", "The integral of the spin density's size, which is 0.33 μB per atom, changes by −19.82% when squeezed and by +16.78% when stretched, so d ln m/d ln V is 9.15.", "The remaining notes are on the crystal's structure and ground state.", "Another structure of this formula, one from the Materials Project in space group I4/mcm, lies 72 meV per atom below the crystal."]}, "run_times": {"this_property": ["r²SCAN relaxation in a fixed cell, 5 runs (12 atoms, 200 k-points, spin-polarised): from 16 s (1 step) to 42 s (4 steps) on 16 vCPUs (Intel Xeon), summing to 2.4 min."]}}